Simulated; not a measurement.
{"formula": "Zr2RuPtSb2", "space_group": "I-42d", "property": "lattice thermal conductivity", "of": {"temperature_K": 600}, "method": {"name": "the phonons' Boltzmann equation with three-phonon, four-phonon and isotope scattering, and wave-like tunnelling between branches, on forces from r²SCAN", "program": "The DFT code, phono3py 4.13 and FourPhonon 1.3, with our own scripts for the force constants", "known_error": "In our test of r²SCAN near 300 K on 44 crystals that are bonded in three dimensions, it lay typically 13% above single crystals' measured values and 50% above polycrystals', and one in ten was off by a factor of 2."}, "notes": ["The crystal is taken as perfectly ordered, and any mixing of its elements on one kind of site, as in a solid solution, would usually lower the conductivity, and greatly if their masses differ widely.", "The conductivity is a mean over directions, for the perfect lattice as it is at 0 K, whether or not that survives to this temperature.", "The force constants were fitted to the forces in 118 randomly displaced supercells, with Born charges found by perturbation theory with r²SCAN.", "The strongest bonds set the cubic forces' share, which says little of a loosely held atom.", "The carriers' medians are weighted by the heat that each mode carries, and that of the free path needn't be the product of the other two. These medians follow whichever modes still carry the heat, so more scattering can raise them.", "Branches are counted from the lowest at each wavevector.", "The phonons' mesh has 810 wavevectors, and a listed mode's share of the heat is that of all its equivalent wavevectors together. The modes nearest Γ also stand for the longer waves that the mesh misses, so their shares, and those of the lowest frequencies, depend on the mesh.", "Tunnelling between branches is in the conductivity, and is left out of the shares of the heat and of the medians.", "Wavevectors q are in the reciprocal axes of the conventional cell.", "The values leave out spin–orbit coupling.", "The remaining notes are on the crystal's structure and ground state.", "The gap in r²SCAN is typically 20 to 30% too narrow, by our tests."], "structure": {"cell": {"a": 6.347, "c": 12.655}, "sites": [["Zr", "8d", 0.2464, 0.25, 0.125], ["Ru", "4a", 0, 0, 0], ["Pt", "4b", 0, 0, 0.5], ["Sb", "8d", 0.7597, 0.25, 0.125]], "relaxed_in": "r²SCAN", "starting_structure": "a calculated one from the Open Quantum Materials Database"}, "values": {"conductivity_W_per_m_K": 5.5, "conductivity_by_axis_W_per_m_K": {"a": 5.7, "b": 5.7, "c": 5.2}, "isotopically_pure_conductivity_W_per_m_K": 5.6, "conductivity_in_100_nm_grains_W_per_m_K": 3.8, "conductivity_by_axis_within_one_100_nm_grain_W_per_m_K": {"a": 4.0, "b": 4.0, "c": 3.6}, "frequency_below_which_heat_is_carried_in_100_nm_grains_cm-1": {"50%": 71, "90%": 166}, "percent_of_heat_by_the_lowest_three_branches_in_100_nm_grains": 64, "lattice_thermal_diffusivity_mm2_per_s": 2.9, "isochoric_heat_capacity_MJ_per_m3_K": 1.92, "heat_carriers": {"median_free_path_nm": 34, "median_speed_km_per_s": 2.5, "median_lifetime_ps": 13, "percent_of_heat_capacity_that_carries_half_the_heat": 1.6}, "frequency_below_which_heat_is_carried_cm-1": {"50%": 61, "90%": 148}, "percent_of_heat_by_frequency_cm-1": {"0 to 20": 5, "20 to 40": 24, "40 to 60": 21, "60 to 80": 20, "80 to 100": 10, "100 to 120": 3, "120 to 140": 6, "140 to 160": 4, "160 to 180": 4, "over 180": 4}, "percent_of_heat_by_branch": {"1": 24, "2": 21, "3": 28, "4": 3, "5": 2, "6": 1, "7 to 36": 21}, "modes_that_carry_the_most_heat": [{"branch": 3, "at": "q = (1/9, 0, 0)", "equivalent_wavevectors": 4, "frequency_cm-1": 29, "speed_km_per_s": 4.9, "lifetime_ps": 60, "percent_of_heat": 4.3}, {"branch": 3, "at": "q = (1/9, 0, 1/5)", "equivalent_wavevectors": 8, "frequency_cm-1": 39, "speed_km_per_s": 4.8, "lifetime_ps": 31, "percent_of_heat": 3.5}, {"branch": 3, "at": "q = (1/9, 1/9, 1/5)", "equivalent_wavevectors": 8, "frequency_cm-1": 49, "speed_km_per_s": 4.7, "lifetime_ps": 21, "percent_of_heat": 2.0}, {"branch": 3, "at": "q = (1/9, 1/9, 0)", "equivalent_wavevectors": 4, "frequency_cm-1": 41, "speed_km_per_s": 4.8, "lifetime_ps": 32, "percent_of_heat": 1.8}, {"branch": 3, "at": "q = (0, 0, 1/5)", "equivalent_wavevectors": 2, "frequency_cm-1": 26, "speed_km_per_s": 4.9, "lifetime_ps": 55, "percent_of_heat": 1.7}, {"branch": 1, "at": "q = (1/9, 0, 1/5)", "equivalent_wavevectors": 8, "frequency_cm-1": 21, "speed_km_per_s": 2.6, "lifetime_ps": 50, "percent_of_heat": 1.6}, {"branch": 3, "at": "q = (2/9, 1/9, 1/5)", "equivalent_wavevectors": 16, "frequency_cm-1": 68, "speed_km_per_s": 4.3, "lifetime_ps": 12, "percent_of_heat": 1.6}, {"branch": 2, "at": "q = (1/9, 0, 0)", "equivalent_wavevectors": 4, "frequency_cm-1": 16, "speed_km_per_s": 2.7, "lifetime_ps": 72, "percent_of_heat": 1.5}], "heat_capacity_weighted_anharmonic_linewidth_percent_of_frequency": 0.82, "cubic_forces_at_classical_thermal_displacements_percent_of_harmonic": 18, "four_phonon_percent_of_heat_carrying_phonons_scattering": 8, "tunnelling_percent_of_conductivity": 5}, "ground_state": {"method": "r²SCAN", "program": "dft", "energy_above_hull_meV_per_atom": 0, "magnetic_order": "none"}, "notes_on_the_results": {"notes": ["The conductivity would be 9% higher without four-phonon scattering, and unchanged in the relaxation-time approximation.", "Our own correction for the longest sound waves, which phono3py's mesh samples poorly, gives 9% of the conductivity.", "The grains' walls are taken to scatter every phonon. The conductivity in grains includes 0.25 W/(m K) of tunnelling, which was calculated again with the walls' scattering added to the modes' widths. The values by axis within one grain include tunnelling.", "Tunnelling isn't calculated again for the mean values without four-phonon scattering and with one isotope of each element, but is held at 0.25 W/(m K).", "By the fitted force constants, the lowest optical mode at Γ is 106 cm⁻¹, moving the atoms mostly perpendicular to c, with 76% of its kinetic energy on Pt and 20% on Sb; and the lowest mode of the waves that double the cell, at the zone-boundary point q = (0, 0, 1), is 67 cm⁻¹, moving the atoms mostly perpendicular to c, with 35% of its kinetic energy on Pt, 33% on Sb, 21% on Zr and 12% on Ru. A mode can be low because its atoms are heavy, so these shares needn't show which atom is held most loosely.", "A separate calculation of its harmonic spectrum, by frozen waves, found no imaginary mode at its own wavevectors."]}, "run_times": {"this_property": ["Drawing of randomly displaced supercells: 1 s on 4 vCPUs (AMD EPYC).", "r²SCAN single point, 112 runs: from 9 s (36 atoms, 12 k-points) to 38 s (60 atoms, 16 k-points) on 16 vCPUs (AMD EPYC), summing to 38 min.", "r²SCAN single point, 10 runs (36 atoms, 9 k-points): 29 to 35 s each on 4 vCPUs (AMD EPYC), summing to 5.4 min.", "r²SCAN DFPT permittivity and Born charges with their ground state (12 atoms, 75 k-points, further k-points of its own for the field's response): 21 s on 16 vCPUs (AMD EPYC).", "phono3py and FourPhonon, phonon Boltzmann transport with three-phonon scattering and randomly sampled four-phonon processes, after a fit of force constants to given forces (12 atoms, 810 three-phonon q-points): 4.2 min on 16 vCPUs (AMD EPYC).", "Together these used 12 vCPU-hours."]}}